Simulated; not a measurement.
{"formula": "Sb8Te3", "space_group": "R-3m", "property": "surface energy and work function", "of": {"face": "(0 0 0 1)", "terminations": ["Te, with Sb at 1.69 Å beneath it as cut", "Sb, with Sb at 1.52 Å, Sb at 3.83 Å, Sb at 5.34 Å and Sb at 7.66 Å beneath it as cut"]}, "method": {"name": "r²SCAN+rVV10 on a slab", "program": "dft", "known_error": "In our r²SCAN tests, work functions were 0.2 eV too low on average and up to 0.7 (37 faces of 16 crystals), and five elements' mean surface energies within 21% of measurement; compounds' are untested."}, "notes": ["The surface stress is rough: in our test on one face of a metal, it went from 0.8 to 1.9 N/m with the mesh and the thickness.", "Layers, chains or molecules can stay where the learned potential left them, with forces under the limit, so the outer atoms' moves are unsure.", "The cut breaks only long contacts, 18.6 Sb–Te (3.56 Å) per nm², for the two new faces together.", "The slab's two sides differ, so its energy and stress are their means, and any pair of numbers is in the order of the terminations.", "The slab is bare and stoichiometric. A learned potential (PET-OMat) chose its cut and starting positions, from which r²SCAN+rVV10 relaxed it, with its middle held. A reconstruction may have been missed, and no other thickness was tried.", "The values leave out spin–orbit coupling."], "structure": {"cell": {"a": 4.313, "c": 64.72}, "sites": [["Sb", "6c", 0, 0, 0.0958], ["Sb", "6c", 0, 0, 0.1784], ["Sb", "6c", 0, 0, 0.3636], ["Sb", "6c", 0, 0, 0.4526], ["Te", "3a", 0, 0, 0], ["Te", "6c", 0, 0, 0.277]], "relaxed_in": "r²SCAN+rVV10", "starting_structure": "a calculated one from the Materials Project", "slab": {"atoms": 11, "thickness_A": 21.6, "surface_cell": {"a": 4.31, "b": 4.31, "gamma": 120.0}}}, "values": {"mean_surface_energy_J_per_m2": 0.21, "work_function_eV": [4.39, 4.31], "mean_tensile_surface_stress_averaged_over_directions_N_per_m": 0.7, "outer_atoms_move_out_from_slab_middle_A": [{"Te": -0.02}, {"Sb": 0.01}]}, "ground_state": {"method": "r²SCAN+rVV10", "program": "dft", "energy_above_hull_meV_per_atom": 4, "magnetic_order": "none"}, "notes_on_the_results": {"notes": ["The remaining notes are on the crystal's structure and ground state.", "Spin–orbit coupling takes the ground state's density of states at the Fermi level from 0.06 to 0.03 per eV per atom."]}, "run_times": {"this_property": ["The learned potential PET-OMat, first guess at the structure, which DFT may not use (11 atoms): 6 s on 4 vCPUs (AMD EPYC).", "The learned potential PET-OMat, screening and relaxations of candidate slabs, 3 runs (at most 128 atoms): from 70 s (1 face) to 4.3 min (15 faces) on 16 vCPUs, summing to 7.5 min.", "r²SCAN+rVV10 relaxation in a fixed cell, 4 runs (cell with vacuum): from 14 s (11 atoms, 81 k-points, 5 steps) to 2.3 min (33 atoms, 18 k-points, 7 steps) on 16 vCPUs (AMD EPYC), summing to 6.3 min.", "r²SCAN+rVV10 single point, 5 runs: from 10 s (11 atoms, 169 k-points, cell with vacuum) to 65 s (33 atoms, 39 k-points, cell with vacuum) on 16 vCPUs (AMD EPYC), summing to 3.8 min.", "r²SCAN+rVV10 single point (11 atoms, 741 k-points): 4.9 min on 4 vCPUs (Intel Xeon Platinum 8175M).", "r²SCAN+rVV10 single point (11 atoms, 676 k-points): 79 s on 4 vCPUs (AMD EPYC).", "Together these used 5.1 vCPU-hours.", "These runs were for 4 cuts of its faces together."]}}